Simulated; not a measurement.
{"title": "Diffusion of Nb through Al₃Sc, by Al vacancies", "series": ["Guests in Al₃Sc, on the Al site", "Nb in intermetallic compounds, on a host atom's site"], "method": "Plane-wave PAW DFT in our DFT code, in a neutral periodic cell of the ideal crystal, of fixed size, at 0 K, with no zero-point energy or spin–orbit coupling. The learned potential PET-OMat-S 1.0 proposed starting structures, and gives none of the values. r²SCAN relaxed them with quicker settings: a 2×2×2 k-mesh, a smearing of 0.2 eV, coarser grids, larger cores for a host's late metals, and plane waves that fade out around 390 eV. r²SCAN's energies are single points at those structures, on a 6×6×6 mesh (interpolated from a coarser one) with that cutoff at 390 eV and a search for lower electronic and magnetic states, and are extrapolated from a smearing of 0.1 eV to none. PBEsol, RPBE and optB86b-vdW gave single points on the coarse mesh, with spin only where r²SCAN has moments and with those structures stretched to each one's own lattice, and take r²SCAN's correction for the mesh.", "search": "The potential found 11 forms and tried 57 paths between them. r²SCAN then made 12 relaxations, screened the saddles that could matter by single points, and made 4 climbing-image elastic bands, from bent starts. No saddle's vibrations were calculated. The search allows one vacancy, within 5.3 Å of the guest, and at most one host atom on a wrong site, so it leaves out clusters of vacancies. This is diffusion through the perfect lattice, while in a real film grain boundaries are often much faster.", "definitions": "The migration barrier is the highest saddle of the lowest path found on which the guest can travel without end, over the defect's lowest form. The pair has to travel as a whole, so the vacancy must also get round the guest, or leave it and come back. A binding energy is positive where the two attract. The activation energies are the highest saddle over the lone guest on its site, with and without the cost of making the vacancy, and hold at low temperature while few guests are paired. But where a vacancy costs less than the binding energy, most guests on these sites are paired in equilibrium, so the one with equilibrium vacancies counts from the pair, and equals the migration barrier. Clusters aren't allowed for. A guest that prefers another sort of site has to pay that difference too. A removed host atom goes to a reservoir at either of two limits. Each is where the host meets that pure element (face-centred cubic Al; hexagonal close-packed Sc) or, if that comes first, where the other element's vacancies cost nothing. Each method has its own limits, which are named as in r²SCAN. These are outer bounds, which ignore antisites, the host's other compounds and any that the guest would form. A relaxation volume is by how much the defect would swell a free crystal, and directions are on the conventional cell's three axes.", "known_errors": "Against measurements, the main method's activation energies with equilibrium vacancies, taken at a pure element's chemical potential or midway between the two and not at these records' narrower limits, were 51% off on average (2.25 eV, and at worst 101% too high, for Mo in MoSi₂) for 10 cases in TiC, ZrC, NbC, NiAl, MoSi₂, TiSi₂, CoSi₂ and TiN, and 9 were too high. That misses our mark for the values. The other functionals erred alike. The cell's size and the search's limits explain a part. The rest, which wasn't tested, is probably that real samples are off stoichiometry, and diffuse by clusters of defects or along boundaries. So diffusion in a real film may be many decades faster. The barrier wasn't checked apart from the other terms. In tests, a final mesh 1.6 times as dense moved 9 barriers by 0.01 eV on average (0.4% of their size, and 0.03 eV at most), and 21 vacancies' formation energies by 0.03 eV on average (1.4% of their size, and 0.13 eV at most). Cells of twice the size moved 14 barriers by 0.09 eV on average (3.0% of their size, and 0.39 eV at most), and 12 vacancies' formation energies by 0.07 eV on average (2.3% of their size, and 0.29 eV at most). VASP in our DFT code's place moved 7 barriers by 0.01 eV on average (0.3% of their size, and 0.02 eV at most), and 4 vacancies' formation energies by 0.01 eV on average (0.3% of their size, and 0.02 eV at most). The search can miss a lower path or form. Of 53 routes that a test searched again, twice as hard and with other potentials, 4 ended with a saddle or a resting form over 0.1 eV lower, and 2 with one that much higher, by up to 23% of the barrier. Binding energies are less sure in proportion. The denser mesh moved 7 of them by 0.03 eV on average (9% of their size, and 0.06 eV at most), and the larger cells moved 10 by 0.04 eV (10%, and 0.14 eV at most).", "host": {"name": "Al₃Sc", "structure": "Cu₃Au type", "space_group": "Pm-3m (221)", "r²SCAN lattice constants, Å": [4.087, 4.087, 4.087], "r²SCAN bulk modulus, GPa": 94, "supercell": "108 sites, at least 12.26 Å from their images", "formation energy, eV per atom": {"r²SCAN": -0.49, "PBEsol": -0.47, "RPBE": -0.44, "optB86b-vdW": -0.48}, "r²SCAN mean Bader charges, e": {"Al": -0.42, "Sc": 1.25}, "r²SCAN chemical potentials, in eV from the pure elements'": {"Al-rich": {"Al": 0.0, "Sc": -1.97}, "Sc-rich": {"Al": -0.66, "Sc": 0.0}}}, "values": {"migration barrier, eV": {"r²SCAN": 1.34, "PBEsol": 1.26, "RPBE": 1.3, "optB86b-vdW": 1.26}, "vacancy's formation energy, eV": {"against pure Al": {"r²SCAN": 1.51, "PBEsol": 1.57, "RPBE": 1.35, "optB86b-vdW": 1.45}, "Al-rich": {"r²SCAN": 1.51, "PBEsol": 1.57, "RPBE": 1.35, "optB86b-vdW": 1.45}, "Sc-rich": {"r²SCAN": 0.86, "PBEsol": 0.94, "RPBE": 0.76, "optB86b-vdW": 0.81}}, "activation energy with equilibrium vacancies, eV": {"Al-rich": {"r²SCAN": 2.77, "PBEsol": 2.75, "RPBE": 2.56, "optB86b-vdW": 2.64}, "Sc-rich": {"r²SCAN": 2.11, "PBEsol": 2.12, "RPBE": 1.98, "optB86b-vdW": 2.0}}, "binding energy of the lowest pair, eV": {"r²SCAN": 0.09, "PBEsol": 0.08, "RPBE": 0.08, "optB86b-vdW": 0.07}, "activation energy at a fixed concentration of vacancies, eV": {"r²SCAN": 1.25, "PBEsol": 1.18, "RPBE": 1.21, "optB86b-vdW": 1.18}, "r²SCAN binding energy of a pair 5.01 Å apart, partly with the quicker settings, eV": -0.11, "the path's highest hop that moves the guest": {"in which": "the guest moves 2.72 Å", "its top over the lowest pair, eV": {"r²SCAN": 1.34, "PBEsol": 1.26, "RPBE": 1.3, "optB86b-vdW": 1.26}}, "directions": "That barrier is for travel in all three dimensions.", "agreement": "r²SCAN, PBEsol, RPBE and optB86b-vdW put the migration barrier from 1.26 to 1.34 eV, a spread of 6% of r²SCAN's value."}, "rates": {"about": "Each is log₁₀ of a rate in s⁻¹, as ν exp(−E/kT) with that functional's energy. ν is 2.5 THz, the frequency in a sine-shaped well of the limiting hop's r²SCAN height, length and mass. That leaves out the entropy and the number of equivalent hops, which can add two or more decades, and an error of 0.1 eV is 0.75 decades at 400 °C.", "one pair's passages over the highest saddle": {"100 °C": {"r²SCAN": -5.7, "PBEsol": -4.6, "RPBE": -5.1, "optB86b-vdW": -4.6}, "400 °C": {"r²SCAN": 2.4, "PBEsol": 3.0, "RPBE": 2.7, "optB86b-vdW": 3.0}, "800 °C": {"r²SCAN": 6.1, "PBEsol": 6.5, "RPBE": 6.3, "optB86b-vdW": 6.5}}}, "the lowest form, in r²SCAN": {"form": "The guest is on a site of Al, 0.01 Å from its centre. Empty site: Al (4.1 Å from the guest).", "guest's nearest atoms' distances, Å": {"Al": [2.82, 2.82, 2.82, 2.82, 2.82, 2.82, 2.83, 2.83], "Sc": [2.92, 2.92, 2.96, 2.96]}, "guest's Bader charge, e": -0.4, "guest's Bader volume, Å³": 20.8, "guest's moment, μB": 0.0, "relaxation volume, Å³": 6.6, "atoms around the guest (x y z from it, Å)": "Al 1.98 0.00 -2.00; Al 1.98 0.00 2.00; Al -0.01 -1.98 -2.01; Al -0.01 1.98 2.01; Al -0.01 -1.98 2.01; Al -0.01 1.98 -2.01; Al -1.99 0.00 -2.01; Al -1.99 0.00 2.01; Sc 2.07 -2.06 0.00; Sc 2.07 2.06 0.00; Sc -2.10 -2.08 0.00; Sc -2.10 2.08 0.00"}, "the highest saddle, in r²SCAN": {"on a hop in which": "the guest moves 2.72 Å", "guest's nearest atoms' distances, Å": {"Al": [2.62, 2.62, 3.04, 3.04, 3.12, 3.12], "Sc": [2.73, 2.74]}, "guest's Bader charge, e": -0.57, "guest's Bader volume, Å³": 25.7, "guest's moment, μB": 0.48, "relaxation volume, Å³": 1.9, "atoms around the guest (x y z from it, Å)": "Al 2.23 0.97 0.97; Al -2.23 0.97 0.97; Sc 2.23 -1.12 -1.11; Sc -2.24 -1.12 -1.11; Al 0.00 2.89 0.92; Al 0.00 0.92 2.90; Al 0.00 -1.00 -2.95; Al 0.00 -2.96 -1.00"}, "path": {"about": "Energies here are r²SCAN's with the quicker settings, over form A, which is the lowest with the final ones. These hops can be repeated without end, and each round advances the guest by 2.36 Å along [1 1 1] on average.", "forms": {"A": {"energy, eV": 0.0, "form": "The guest is on a site of Al, 0.01 Å from its centre. Empty site: Al (4.1 Å from the guest)."}, "B": {"energy, eV": 0.59, "form": "The guest is on a site of Al, 0.09 Å from its centre. Empty site: Al (2.8 Å from the guest)."}, "C": {"energy, eV": 0.2, "form": "The guest is on a site of Al, 0.01 Å from its centre. Empty site: Al (5.0 Å from the guest)."}}, "hops": [{"from": "A", "to": "B", "in which": "an atom of Al moves 2.82 Å", "top, eV": 1.28}, {"from": "B", "to": "B", "in which": "the guest moves 2.72 Å"}, {"from": "B", "to": "A", "in which": "an atom of Al moves 2.82 Å", "top, eV": 1.28}, {"from": "A", "to": "C", "in which": "an atom of Al moves 2.85 Å", "top, eV": 1.13}, {"from": "C", "to": "C", "in which": "an atom of Al moves 2.85 Å", "top, eV": 1.32}, {"from": "C", "to": "A", "in which": "an atom of Al moves 2.85 Å", "top, eV": 1.13}]}, "notes_on_the_results": {"doubts": ["With the quicker settings, which chose the path, r²SCAN's barrier was 1.50 eV."]}, "run_times": ["r²SCAN relaxation of the perfect supercell, in our DFT code (108 atoms): 33 s on 16 vCPUs (AMD EPYC).", "r²SCAN single points at the full cutoff, on the fine mesh with a search for lower electronic states, and on the coarse mesh, in our DFT code, 7 runs (107 to 108 atoms): 407 to 1,279 s each on 16 vCPUs (AMD EPYC, Intel Xeon).", "single points in PBEsol, RPBE, optB86b-vdW, in our DFT code, 4 runs (107 to 108 atoms): 71 to 809 s each on 8 vCPUs (AMD EPYC).", "relaxations of a reference crystal or molecule in each functional, in our DFT code, 8 runs (1 to 4 atoms): 5 to 22 s each on 8 vCPUs (AMD EPYC, Intel Xeon).", "a search for forms and paths with the learned potential PET-OMat-S 1.0, which only proposes structures (107 atoms): 490 s on 8 vCPUs (Intel Xeon).", "a stretch of the search for the lowest path, which is many r²SCAN relaxations and elastic bands, in our DFT code, 2 runs (107 atoms): 2,135 to 3,177 s each on 16 vCPUs (AMD EPYC).", "a search for single sites' forms with the learned potential PET-OMat-S 1.0, which only proposes structures, 2 runs (107 to 108 atoms): 36 to 114 s each on 4 vCPUs (Intel Xeon).", "r²SCAN relaxations of one site, in our DFT code, 2 runs (107 to 108 atoms): 89 to 562 s each on 8 vCPUs (AMD EPYC, Intel Xeon)."]}